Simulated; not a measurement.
{"step": "RhCl3* + BH2* → RhCl2* + BH2Cl*", "face": "Rh(111)", "about": "Part of a network of reactions for the thermal atomic layer deposition of Rh on itself. The slab was cut from the crystal at rev-vdW-DF2's lattice (a = 3.811 Å), and is 6.6 Å thick, with its lowest 50% of atoms held. In rev-vdW-DF2's tests of this slab with Cl, CO and an adatom, a finer k-mesh than the energies' moved an energy of adsorption by up to 0.01 eV (0.6%), a wider cell (where the site was the same) by 0.04 eV (2.1%), and more held layers by 0.06 eV (3.0%), where the percentages are of those energies' mean size. The clean slab has no moment in rev-vdW-DF2, but r²SCAN+rVV10 has a magnetic state that is 3 meV an atom lower, which isn't used.", "method": "Plane-wave PAW DFT in our DFT code. rev-vdW-DF2 made the structures and vibrations, from starts that learned potentials proposed, and r²SCAN+rVV10, optB88-vdW and RPBE are single points on those structures. optB88-vdW is close kin to rev-vdW-DF2, so their agreement shows little, and RPBE has no dispersion, so it binds large fragments too weakly. A star marks what is adsorbed. Each fragment is alone in its cell on a clean face, where a film that grows is crowded and rough. Energies are electronic, with no zero-point energy unless they say so. The slab is Rh64, with its lowest 32 atoms held, in a cell of 1.01 nm² by 25 Å, with a dipole correction. Its k-mesh is 2×2 shifted for structures and 3×3 shifted for energies, which are extrapolated from a Gaussian smearing of 0.2 eV. Each energy had a search for lower electronic states. rev-vdW-DF2's also tested for a magnet, and the other methods have spin only where it found one. Wavenumbers are with the slab held still, so by the reduced mass the stretch of a bond to one of its atoms is too low, by up to about half where that atom is much the lighter. Reactants and products are each at their lowest found, and apart, from runs that aren't among those timed here. For a metal complex that any cycle doses, a whole silane, H2, O2, O3 and N2O, that is only among the forms in which it lands from the gas. Atoms count as bonded within 1.22 times the sum of their covalent radii plus 0.1 Å, and hollows of different stacking aren't told apart.", "search": "The learned potential PET-MAD began 18 scans and 40 guesses with the bonds half made, and refined the lowest, which it also tried at 24 other places. Another learned potential climbed from 32 copies of the lowest tops. DFT tried 4 of the lowest paths, and a lower one may exist. Moves between sites and conformers are taken to be faster than the step. One calculator jumped between all these structures, which is the likely cause of any warning on its trajectory's energy.", "known_errors": ["Against 15 barriers of small molecules on Ru, Rh, Ir and NiAl, derived from measurements (three are those of functionals that match molecular beams, one of them RPBE), the mean absolute error was 0.41 eV (46% of the mean size) in rev-vdW-DF2, 0.50 (55%) in r²SCAN+rVV10, 0.35 (39%) in optB88-vdW and 0.16 (18%) in RPBE. On average rev-vdW-DF2 put the 7 from the gas 0.56 eV (77%) too low, the 5 splittings on the surface 0.29 eV (31%) too low and the 3 recombinations 0.28 eV (22%) too high. In rev-vdW-DF2, 29 differences between them of over 0.2 eV (0.87 on average) were 58% off, and 86% had the right sign. So rev-vdW-DF2 missed our pass mark (0.2 eV and 25%, with differences under 50% off and 85% right in sign). RPBE met it. Trends between faces are barely tested. No measured case had a halogen, a precursor or a large ligand, or was on Mo or a silicide.", "In all 26 whole reactions that were checked against tabulated enthalpies (of metal halides, carbonyls and RuO₄), all four methods put the way from the gaseous precursor to the film too far uphill, by a mean 1.6 to 1.9 eV a molecule (47% to 57% of the mean size). Their spread doesn't show this error, and how it's shared among the steps is unknown.", "A random 162 steps were searched again on PET-MAD alone, about three times as hard and from another seed. In rev-vdW-DF2 its top was over 0.1 eV lower (about 14% of a typical barrier) in 24, and that much higher in 11. Only 10 of the lower ones were converged saddles that lead to the products, and those were at most 0.5 eV lower.", "As a test of the program alone, VASP made r²SCAN+rVV10 single points on the same structures for 1099 steps of smaller fragments without spin. Its barriers differed from our DFT code's by a mean 0.004 eV (0.6% of their mean size), and by at most 0.03."], "outcome": "The top is a saddle that was converged on DFT's forces, with a negative curvature along its mode. DFT relaxations from its two sides gave the structures before and after it. Those could stop at 0.05 eV/Å, so either may be a shelf and no true minimum.", "top_above_the_reactants_eV": {"rev-vdW-DF2": 0.47, "r²SCAN+rVV10": 0.47, "optB88-vdW": 0.5, "RPBE": 0.57, "range": "0.10 eV, 20% of their mean size (0.03 eV without RPBE)"}, "reaction_energy_eV": {"rev-vdW-DF2": 0.06, "r²SCAN+rVV10": 0.02, "optB88-vdW": 0.15, "RPBE": -0.01, "range": "0.16 eV, of values near zero (0.13 eV without RPBE)", "signs": "too near zero to tell"}, "rates": {"about": "By transition-state theory, at kT/h over the highest in free energy of the top and the two sides, with no tunnelling, diffusion or count of equivalent paths. Where two fragments meet, a constant is per site, and is to be multiplied by both coverages. The adsorbate's atoms vibrate harmonically on a rigid slab, with imaginary modes and those under 50 cm⁻¹ raised to that, which understates the entropy of what is loosely bound.", "°C": [200, 300, 400], "forward": {"rev-vdW-DF2_zero_point_change_to_the_top_eV": 0.0, "rev-vdW-DF2_prefactor_over_the_top_at_300_°C_per_s": "1.4e+12", "log10_rate_constant_per_s": {"rev-vdW-DF2": [7.1, 7.9, 8.5], "r²SCAN+rVV10": [7.1, 7.9, 8.6], "optB88-vdW": [6.8, 7.7, 8.3], "RPBE": [6.0, 7.1, 7.8], "range": [1.1, 0.8, 0.8], "range_without_RPBE": [0.3, 0.2, 0.3]}}, "backward": {"rev-vdW-DF2_zero_point_change_to_the_top_eV": -0.02, "rev-vdW-DF2_prefactor_over_the_top_at_300_°C_per_s": "3.5e+12", "log10_rate_constant_per_s": {"rev-vdW-DF2": [8.3, 9.1, 9.6], "r²SCAN+rVV10": [7.9, 8.8, 9.4], "optB88-vdW": [9.0, 9.6, 10.1], "RPBE": [6.5, 7.6, 8.4], "range": [2.5, 2.0, 1.7], "range_without_RPBE": [1.1, 0.8, 0.7]}}}, "in_rev-vdW-DF2": {"apart": {"RhCl3*": "Rh to 3 Rh; Cl to 1 Rh (×3)", "BH2*": "B to 3 Rh; H to 1 Rh", "RhCl2*": "Rh to 3 Rh; Cl to 2 Rh; Cl to 1 Rh", "BH2Cl*": "B to 3 Rh; H to 1 Rh (×2); Cl to 1 Rh"}, "along_the_path": {"before": {"eV_against_the_top_on_the_structures_mesh": -0.07, "parting_Rh1–Cl2_Å": 2.46, "forming_Cl2–B5_Å": 2.86, "bonded": "Rh to 3 Rh; Cl to 1 Rh (×3); B to 3 Rh; H to 1 Rh (×2)"}, "top": {"eV_against_the_top_on_the_structures_mesh": 0.0, "parting_Rh1–Cl2_Å": 2.78, "forming_Cl2–B5_Å": 2.42, "bonded": "Rh to 3 Rh; Cl to 1 Rh (×3); B to 3 Rh; H to 1 Rh (×2)"}, "after": {"eV_against_the_top_on_the_structures_mesh": -0.42, "parting_Rh1–Cl2_Å": 4.29, "forming_Cl2–B5_Å": 1.8, "bonded": "Rh to 3 Rh; Cl to 1 Rh (×2); B to 3 Rh; H to 1 Rh (×2)"}}, "at_the_top": {"bonds_to_the_slab_Å": {"Rh1–Rh(s)": [2.52, 2.63, 2.67], "Cl2–Rh(s)": [2.39], "Cl3–Rh(s)": [2.41], "Cl4–Rh(s)": [2.39], "B5–Rh(s)": [2.07, 2.08, 2.13], "H6–Rh(s)": [1.88], "H7–Rh(s)": [1.88]}, "own_bonds_Å": {"Rh1–Cl2": 2.78, "Rh1–Cl3": 2.34, "Rh1–Cl4": 2.33, "B5–H6": 1.28, "B5–H7": 1.28}, "bader_charge_e": -0.67, "bader_charges_e": {"Rh1": 0.35, "Cl2": -0.41, "Cl3": -0.38, "Cl4": -0.38, "B5": 0.95, "H6": -0.4, "H7": -0.4}, "work_function_eV": {"clean": 5.43, "with_it": 5.38}, "d_band_centre_of_the_bonded_atoms_when_clean_eV": -1.77, "largest_move_of_a_slab_atom_Å": 0.15, "wavenumbers_cm-1": "131i 28 63 64 69 91 173 191 204 218 242 266 293 376 435 493 609 694 999 1961 2034", "structure_Å": "Rh1 0.00 0.00 2.06; Cl2 -2.41 -1.33 2.49; Cl3 -0.71 2.22 2.26; Cl4 1.72 -1.55 2.34; B5 -4.30 -2.43 1.46; H6 -4.16 -3.62 1.93; H7 -5.26 -1.72 1.94; Rh(s) 1.22 0.76 -0.01; Rh(s) -1.51 0.70 -0.03; Rh(s) -0.18 -1.60 -0.02; Rh(s) -2.84 -1.60 0.15; Rh(s) -0.17 3.06 0.07; Rh(s) 2.52 -1.61 0.08; Rh(s) -4.18 -3.99 0.09; Rh(s) -5.59 -1.56 0.10"}}, "run_times": ["a search for a fragment's poses with the learned potential PET-MAD (68 atoms): 788 s on 16 vCPUs (AMD EPYC).", "a search for a step's saddles with the learned potential PET-MAD (71 atoms): 1,359 s on 16 vCPUs (Intel Xeon).", "rev-vdW-DF2 search for a saddle and its ends in our DFT code, with the learned potential PET-MAD choosing the steps, 2 runs (71 atoms): 523 to 2,537 s each on 16 vCPUs (Intel Xeon).", "rev-vdW-DF2 relaxation of a slab in our DFT code (64 atoms): 27 s on 16 vCPUs (AMD EPYC).", "rev-vdW-DF2 single point on a slab in our DFT code, with a search for lower electronic states, 3 runs (64 to 71 atoms): 18 to 317 s each on 16 vCPUs (AMD EPYC).", "r²SCAN+rVV10 single point on a slab in our DFT code, with a search for lower electronic states, 2 runs (64 to 71 atoms): 101 to 126 s each on 16 vCPUs (AMD EPYC).", "optB88-vdW single point on a slab in our DFT code, with a search for lower electronic states, 2 runs (64 to 71 atoms): 38 to 40 s each on 16 vCPUs (AMD EPYC).", "RPBE single point on a slab in our DFT code, with a search for lower electronic states, 2 runs (64 to 71 atoms): 29 to 48 s each on 16 vCPUs (AMD EPYC).", "searches for saddles and their ends with a learned potential, and not DFT (71 atoms): 11 s on one shared H100.", "rev-vdW-DF2 force constants of an adsorbate by finite differences in our DFT code, 2 runs (71 atoms): 302 to 343 s each on 16 vCPUs (AMD EPYC)."]}